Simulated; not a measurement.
{"formula": "NaCuPO4", "space_group": "P2_12_12_1", "property": "magnetic ground state among collinear orders", "method": {"name": "r²SCAN", "program": "dft", "known_error": "On insulators without a U in our tests, it told rightly whether a magnet has a net moment or is an antiferromagnet in 124 of 135, missed measured ordered moments by 0.4 μB on average, and gave an order to 9 of 22 that really have none. Its competing phases and elements may have used one too. Put on one zero, their energies agreed within 0.13 meV per atom in nine of ten, but about one magnetic run in fifty ended in another state."}, "notes": ["The moments are spins alone, and a site's is that within a sphere whose radius is about 0.4 of its atom's shortest bond.", "A label such as O1 counts that element's sites, in the structure's order.", "A real form can lie above another if it is made at high pressure or temperature. DFT can also misrank two forms, as r²SCAN puts rutile above anatase, and hcp Co above bcc."], "caution": "Some of these results are doubtful; see the notes after them.", "structure": {"cell": {"a": 4.777, "b": 7.174, "c": 9.702}, "sites": [["Na", "4a", 0.0177, 0.2302, 0.1869], ["Cu", "4a", -0.0048, 0.0646, 0.5451], ["P", "4a", 0.0694, 0.9762, 0.8675], ["O", "4a", 0.1684, 0.037, 0.7234], ["O", "4a", 0.202, 0.7809, 0.8949], ["O", "4a", 0.2131, 0.1077, 0.9728], ["O", "4a", 0.2496, 0.5215, 0.1212]], "relaxed_in": "r²SCAN", "starting_structure": "a calculated one from the Materials Project"}, "values": {"magnetic_order": "antiferromagnetic", "kind_of_order_is_decided_in_this_method": true, "net_moment_μB_per_formula_unit": 0.0, "site_moments_μB": {"Cu": [0.69, -0.69], "O1": [0.05, -0.05], "O2": [0.05, -0.05], "O3": [0.06, -0.06], "O4": [0.04, -0.04]}, "list_of_orders": [{"order": "the ground state's order (spins opposed in all of the Cu–Cu pairs at 3.68 Å, none at 4.78 Å, all at 5.18 Å and all at 5.36 Å)", "energy_meV_per_magnetic_atom": -7.3}, {"order": "spins opposed in all of the Cu–Cu pairs at 3.68 Å, none at 4.78 Å, none at 5.18 Å and half at 5.36 Å", "energy_meV_per_magnetic_atom": -4.5}, {"order": "spins opposed in half of the Cu–Cu pairs at 3.68 Å, all at 4.78 Å, half at 5.18 Å and all at 5.36 Å", "energy_meV_per_magnetic_atom": -4.5}, {"order": "spins opposed in half of the Cu–Cu pairs at 3.68 Å, none at 4.78 Å, half at 5.18 Å and half at 5.36 Å", "energy_meV_per_magnetic_atom": -2.8}, {"order": "parallel spins", "energy_meV_per_magnetic_atom": 0}]}, "ground_state": {"method": "r²SCAN", "program": "dft", "energy_above_hull_meV_per_atom": 6}, "notes_on_the_results": {"notes": ["By their coarse meshes of k-points, the list's energies can be several meV off.", "The crystal lies 6 meV per atom above another structure of this formula, a measured one (COD 2001497) in space group P2_1/c.", "Spins are opposed in all of the Cu–Cu pairs at 3.68 Å and in none at 4.78 Å. The spins form alternating (101) layers, 1.8 to 2.5 Å apart.", "This is the lowest state found from 14 collinear starts. The list's distances and energies, per Cu, are from rougher runs with fewer k-points, on the structure relaxed from parallel spins. With the full k-points, and relaxed only where that promised a gain, this state lies 7.3 meV per Cu below parallel spins. Relaxing this order promised next to no gain, so its structure is the one to which the parallel start relaxed. The list leaves out further states, from −2.7 up.", "Without a U, the gap in r²SCAN of a compound with moments on an open d shell can be several times too narrow."]}}